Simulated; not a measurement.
{"film": "Ru", "face": "Ru(0001)", "precursor": "Ru(acac)2(CO)2", "co_reactants": ["SiH4"], "abbreviations": {"Hacac": "acetylacetone (enol), C5H8O2", "acac": "acetylacetonate, C5H7O2"}, "about": "A calculated cycle of thermal atomic layer deposition (ALD), in growth on one face of the film itself, so it says nothing of nucleation on another material. Its values are calculated, and use a measurement only where they say so. The precursor and the process may never have been tried, and volatility wasn't calculated. * marks an adsorbed species, (g) a gas and (s) a solid. Formulas show which atoms are joined, and no multiple bonds.", "caveat": "In rev-vdW-DF2's tests of this slab with Cl, CO and an adatom, a finer k-mesh than the energies' moved an energy of adsorption by up to 0.01 eV (0.5%), a wider cell (where the site was the same) by 0.01 eV (0.6%), and more held layers by 0.07 eV (3.3%), where the percentages are of those energies' mean size.", "series": ["Thermal ALD on Ru(0001) with SiH4, in which the metal's precursor changes", "Thermal ALD on Ru(0001) from Ru(acac)2(CO)2, in which the co-reactant changes", "Thermal ALD from Ru(acac)2(CO)2 and SiH4, in which the film or its face changes"], "conditions": "Ru(acac)2(CO)2 at 10 Pa for 2 s, then SiH4 at 100 Pa for 10 s, each followed by 5 s in vacuum.", "method": {"slab": "The slab was cut from the crystal at rev-vdW-DF2's lattice (a = 2.711, c = 4.276 Å), and is 6.4 Å thick, with its lowest 50% of atoms held.", "dft": "Plane-wave PAW DFT in our DFT code. Each adsorbed fragment and each step was calculated alone on a slab about 11 to 14 Å wide. Learned potentials proposed poses and paths, and rev-vdW-DF2 gave the structures and the adsorbates' harmonic vibrations. r²SCAN+rVV10, optB88-vdW and RPBE are single points on those. optB88-vdW is close kin to rev-vdW-DF2, so their agreement shows little. RPBE has no dispersion, and can leave a molecule unbound on those structures, which acts as a false barrier to its landing, so its kinetics means little for bulky precursors.", "network": "The steps were listed by rule: the loss of each ligand, the scissions of small fragments, chosen transfers of H and of ligands, and the ways to volatile products. A step outside that list may be faster. A metal complex or silane that any of our cycles doses is taken only in the pose in which it lands, even where a step makes it on the face. Some have a form that is lower by 0.2 to about 2 eV, so such a step can be far too slow. A larger ligand breaks down only by the one or two routes that a rough search with the learned potential PET-MAD found easiest, and takes H in one order. That choice matters: for one Ru precursor, adding other cycles' carbon fragments cut the growth 7 to 600 times, and the precursor's own deposition thousands of times.", "rates": "Harmonic transition-state theory, on the adsorbates' own modes less a saddle's lowest, with those under 50 cm⁻¹ raised to that, and ideal gases with their full entropy. There's no tunnelling, and equivalent paths count once. Diffusion and a molecule's landing in its adsorbed state are assumed to have no barrier. An atom joins or leaves a solid, with no barrier, as a bare adatom. On a flat face a lone one usually lies well above the solid, so the last ligand may leave more easily at a real step or island. A metal atom can also do so with one of the face's O, as at a kink, and in a further run with one halogen. Either can give etching, which may or may not be real. Where DFT's layers of a compound film's own elements, or of Al or Zn, gather into islands, atoms also pass straight between those and the solids, which can speed etching as well as growth, though a step's values are a lone adatom's. Other atoms first have to leave theirs.", "simulation": "Our own mean-field rate equations, with 15 sites a nm² and nothing fitted to measurements, ran from the clean face for up to 100 cycles. Residues can go on building up for thousands, so even a growth that isn't marked as still changing may later fall, or stop. By-products never return, one with a metal, Si or B but no C or H leaves no faster than its vapour pressure in that functional allows (where it isn't also a reactant, and the calculated solids and 100 Pa of O2 can make it up; RPBE's is often many powers of ten above the others', and can give false etching), and the face keeps its structure. In a cycle, residues stay on top and block the face, and a solid that their chemical potentials favour is only noted. The precursor was also run by itself, on the steps that all its cycles on this face share, and once more with its metal's carbides, nitrides, oxides and phosphides free to grow and one atomic layer of the film within reach. Any carbon of its own can also become graphite, with no barrier, in a third such run, and in no other. In those three its own O, and its N except on a nitride, are crowded as its other fragments are. No other solid has a surface of its own, so the model can miss the growth of an oxide that ends a real window. The cycles ended sooner only where they repeated exactly, or were very slow to integrate. Any others are marked as still changing if their deposit varied by over 5% plus 0.005 atoms a nm² in the last 30, unless they swing. A swing's mean can depend on the time steps. Si or B that nothing takes up stays adsorbed, so its dose limits itself by assumption. Bare foreign adatoms that are under 1e-20 a site name no solid, unless the face also holds islands of them, or bare carbon chains.", "crowding": "A fragment's binding weakens as in DFT's layers of it, or of one with the same two or more atoms other than H, and steeply beyond the densest, which a small cell can make too sharp for a large ligand. Any other, and NH3, is raised by the layer's spreading pressure times its van der Waals footprint, and if it's volatile by at most its binding. Any attraction in DFT's layers is left out, unless single atoms gather into islands. A gas with a calculated vapour pressure counts as volatile above 1e-4 Pa, a sharp switch that can itself start or stop the growth. Only this cycle's own layers lend their curves, so another cycle on this face may crowd the same fragment differently. A molecule that may lie on top of the layer takes almost no room, so one that evaporates slowly can pile up past a layer. A metal complex's saddle is raised as its reactants are, and any other by the mean of its two sides. There are no hydrogen bonds between unlike species, so NH3 and H2O are hindered too much. In 5678 of our rev-vdW-DF2 calculations of a fragment or a saddle in a layer of another, made after this rule was chosen, the mean rise was 0.52 eV, and 0.80 eV by this rule, whose mean error was 0.50 eV (77% of the rises' mean size). 40% of those layers were of O, CO, Cl or F, and 75% on pure metals. A full layer can jam, since a step's products need their whole size in it, which can give a false lack of growth. Growth can be very sensitive to those sizes: making one residue 7% smaller cut one cycle's a hundredfold, and giving fragments that differ only in H their own sizes, in place of one, moved some onsets by over 200 K, in several functionals alike. The model also assumes that H crowds only H, that bare metal atoms crowd only each other, that a co-reactant's own O, N, halogen, Si, B, Al or Zn species crowd only each other (but for O beside a halide or oxide precursor), and that all the rest crowd each other. In DFT's layers those groups do crowd each other. The assumption stands in for a real layer's defects and for reactions on top of it, so the groups' amounts can add up to more than a real face holds. One further run has a single group. Where a layer was calculated in two cells, and its lone fragment binds more strongly in the wider one than in the narrower, that gain is left out, as is any smaller repulsion."}, "checks_against_measurements": ["This model missed our pass mark against published processes (70% of each outcome right, and temperatures within 50 K, better than guessing their median and 75% in order). So did an earlier version, whose cases guided its changes. It ran at its own doses, on flat faces, and is fitted to no case, but wasn't built blind to any. Growth counted, self-limited or not, at any temperature that the paper tried, unless one foreign solid stayed favoured. The figures are rev-vdW-DF2's. Its new cases are too few for a pass. Of 6 processes that grew the metal, it grew it in 3, but all of those are just old cases with one more dose. In 6 that grew an oxide or a nitride, it grew no metal, but nothing else either. For 7 precursors, its temperatures of decomposition were a mean 219 K from the published ones (42% of the absolute temperature; +162 K with its sign), or 120 K (23%; +40 K) if their carbon can become graphite, against 85 K for guessing their median. Many of the published ones are only upper bounds, and one is disputed. On the old cases, which are no test of the changes, it grew the metal in 19 of the 24 that did (RPBE in 4, and rev-vdW-DF2 in 2 if every adsorbate crowds every other), and wrongly in 3 of the 11 that didn't. It was off by 78 K (16%; +58 K) in 18 lowest reported temperatures of growth, against 47 K for guessing, and by 267 K (50%; +255 K) in 8 of decomposition, or 126 K (24%; +37 K) with graphite, against 86 K. Temperatures outside 50 to 650 °C count as those ends, and without graphite 9 of the 15 precursors didn't decompose below 650 °C. Most of the processes that grew the metal burn the ligands of Ru, Rh or Ir, and none confirms the model's growth from a chloride, or of a silicide or an aluminide.", "Against the tabulated enthalpies of 26 whole reactions of 12 precursors (halides, carbonyls and RuO₄), for each molecule of precursor, the mean absolute error was 1.57 eV (47% of the mean size) in rev-vdW-DF2, 1.59 (47%) in r²SCAN+rVV10, 1.94 (57%) in optB88-vdW and 1.76 (52%) in RPBE. Every one was too far uphill in every method, so the methods' spread doesn't show this error. VASP repeated three of them in all but RPBE, and was a further 0.05 to 0.36 eV uphill (2% to 13% of the error). In rev-vdW-DF2, 93 differences between them of over 0.3 eV (5.1 on average) were 15% off, and 95% had the right sign. So rev-vdW-DF2 missed our pass mark (0.5 eV and 15%). For 3 that burn two precursors' ligands, the mean absolute error was 5.53 eV (8.9% of the mean size) in rev-vdW-DF2, 4.46 (7.1%) in r²SCAN+rVV10, 5.67 (9.1%) in optB88-vdW and 4.88 (7.8%) in RPBE. So rev-vdW-DF2 missed our pass mark (the same).", "Against 15 barriers of small molecules on Ru, Rh, Ir and NiAl, derived from measurements (three are those of functionals that match molecular beams, one of them RPBE), the mean absolute error was 0.41 eV (46% of the mean size) in rev-vdW-DF2, 0.50 (55%) in r²SCAN+rVV10, 0.35 (39%) in optB88-vdW and 0.16 (18%) in RPBE. On average rev-vdW-DF2 put the 7 from the gas 0.56 eV (77%) too low, the 5 splittings on the surface 0.29 eV (31%) too low and the 3 recombinations 0.28 eV (22%) too high. In rev-vdW-DF2, 29 differences between them of over 0.2 eV (0.87 on average) were 58% off, and 86% had the right sign. So rev-vdW-DF2 missed our pass mark (0.2 eV and 25%, with differences under 50% off and 85% right in sign). RPBE met it. Trends between faces are barely tested. No measured case had a halogen, a precursor or a large ligand, or was on Mo or a silicide.", "Against 9 binding energies of H, O and small molecules on Ru, Rh and Ir, derived from measurements, the mean absolute error was 0.33 eV (29% of the mean size) in rev-vdW-DF2, 0.49 (43%) in r²SCAN+rVV10, 0.33 (29%) in optB88-vdW and 0.29 (25%) in RPBE. In rev-vdW-DF2, all of them were too strong. RPBE's error is mostly that of NH₃ and two alkanes, which it binds too weakly or not at all. In rev-vdW-DF2, 7 differences between them of over 0.2 eV (0.61 on average) were 25% off, and 100% had the right sign. So rev-vdW-DF2 missed our pass mark (0.2 eV and 25%, with differences under 50% off and 85% right in sign). Trends between faces are barely tested. No measured case had a halogen, a precursor or a large ligand, or was on Mo or a compound."], "this_network": {"fragments": 68, "steps": {"with a saddle": 94, "with no saddle on their lowest proposed path": 3, "with an estimated top": 2, "dropped, since a fragment of theirs falls apart by itself": 2}, "layers": 14}, "how_steps_are_given": "Each functional's list is the reaction energy and the barrier (electronic, in eV), and log10 of the rate constant per second at 200, 300 and 400 °C. All are for the bare face, and count from reactants that lie apart, so crowding changes them. A rate is the constant times each reactant's coverage, and a landing's is for one site at its dose's pressure. The bonds and the prefactor are rev-vdW-DF2's, and the prefactor goes with the electronic barrier at 300 °C. The lists of fastest steps rank only scissions, chosen transfers and desorption, and not additions or most other reverse steps, which may be faster.", "cycle": {"simulation": "rev-vdW-DF2's at 400 °C", "outcome": "no growth of Ru, with solid SiC favoured", "route": "A closed route for one unit of film, which doesn't run at any useful rate. It's pieced together from the commonest steps in any of that simulation's cycles, with a preference for taking up a co-reactant and for ordinary by-products.", "net": {"reaction": "Ru(acac)2(CO)2(g) + 2 SiH4(g) → Ru(s) + 2 SiH3OC(CH3)(CHC(CH3)(O))(g) + 1/4 Hacac(g) + 3/4 CO2(g)", "electronic energy, and free energy at 200, 300 and 400 °C with each gas at 1 bar, in eV": {"rev-vdW-DF2": [-1.3, -1.23, -1.25, -1.28], "r²SCAN+rVV10": [-1.29, -1.21, -1.23, -1.26], "optB88-vdW": [-1.0, -1.02, -1.05], "RPBE": [-1.0, -0.93, -0.95, -0.98]}, "by_other_methods": {"about": "Enthalpy at 298 K, partly from measurement. The gases and the solid's free atoms are in each method, in Gaussians, with rev-vdW-DF2's vibrations. The atoms condense by their elements' measured enthalpies of sublimation (CRC Handbook, 2000), and a compound forms from its elements in rev-vdW-DF2. It has no spin–orbit coupling, whose lowering of a heavy atom would put deposition further downhill. No rate or simulation uses it. Against the tabulated enthalpies of 12 reductions of gaseous halides and oxides by H₂, the mean absolute error was 0.46 eV (20% of the mean size) in ωB97M-V, 0.55 (23%) in ωB97M(2) and 0.35 (15%) in CCSD(T). So ωB97M-V missed our pass mark (0.5 eV and 15%). On the 26 reactions by which the slabs' methods were checked, the mean absolute error was 0.72 eV (21% of the mean size) in ωB97M-V, 0.85 (25%) in ωB97M(2) and 0.32 (9.4%) in CCSD(T). On the 3 that burn ligands, the mean absolute error was 1.68 eV (2.7% of the mean size) in ωB97M-V, 1.68 (2.7%) in ωB97M(2) and 0.32 (2.1%) in CCSD(T) (on the 1 that gave a value). No scored case had Rh or Ir.", "enthalpy_at_25_°C_eV": {"CCSD(T)": -1.16, "ωB97M-V": -1.75, "ωB97M(2)": -0.92}}}, "doses": [{"dose": "Ru(acac)2(CO)2", "sum": "Ru(acac)2(CO)2(g) + 8 CHC* + 2 Si* → Ru(s) + 2 SiH3OC(CH3)(CHC(CH3)(O))(g) + 1/4 Hacac(g) + 3/4 CO2(g) + 8 C2*", "steps": [{"step": "Ru(acac)2(CO)2(g) → Ru(acac)2(CO)2*", "rev-vdW-DF2": [-2.88, 0.0, 3.6, 3.6, 3.6], "r²SCAN+rVV10": [-3.7, 0.0, 3.6, 3.6, 3.6], "optB88-vdW": [-2.76, 0.0, 3.6, 3.6, 3.6], "RPBE": [0.52, 0.52, -9.6, -8.7, -8.1]}, {"step": "Ru(acac)2(CO)2* → Ru(acac)2(CO)* + CO*", "times": "3/4", "rev-vdW-DF2": [-1.41, 0.1, 11.3, 11.6, 11.8], "r²SCAN+rVV10": [-1.51, 0.24, 9.8, 10.4, 10.8], "optB88-vdW": [-1.33, 0.02, 12.2, 12.3, 12.4], "RPBE": [-0.73, 0.04, 12.0, 12.2, 12.3], "bonds_at_the_saddle": "Ru–C 2.38 Å", "log10_prefactor": 12.5}, {"step": "Ru(acac)2(CO)* → Ru(acac)(CO)* + acac*", "times": "3/4", "rev-vdW-DF2": [-0.18, 0.48, 7.8, 8.7, 9.3], "r²SCAN+rVV10": [0.02, 0.55, 7.0, 8.0, 8.8], "optB88-vdW": [-0.23, 0.45, 8.1, 9.0, 9.5], "RPBE": [-1.04, 0.22, 10.6, 11.0, 11.3], "bonds_at_the_saddle": "Ru–O 2.95 Å", "log10_prefactor": 12.9}, {"step": "CHC* → C2* + H*", "times": "8", "rev-vdW-DF2": [0.48, 1.31, 0.7, 2.9, 4.5], "r²SCAN+rVV10": [0.42, 1.31, 0.7, 2.9, 4.5], "optB88-vdW": [0.52, 1.35, 0.3, 2.6, 4.2], "RPBE": [0.55, 1.37, 0.0, 2.4, 4.0], "bonds_at_the_saddle": "C–H 1.60 Å", "log10_prefactor": 14.4}, {"step": "Ru(acac)2(CO)2* + H* → Ru(acac)(CO)2* + Hacac*", "times": "1/4", "note": "Its top isn't a converged saddle, but is held where a learned potential's was.", "rev-vdW-DF2": [-1.14, 2.4, 4.5, 5.9], "r²SCAN+rVV10": [-1.0, 1.3, 0.1, 2.6, 4.4], "optB88-vdW": [-0.97, 1.07, 2.5, 4.6, 6.1], "RPBE": [-0.4, 0.88, 4.5, 6.3, 7.5], "log10_prefactor": 14.0}, {"step": "Ru(acac)(CO)2* → Ru(acac)(CO)* + CO*", "times": "1/4", "rev-vdW-DF2": [0.14, 0.37, 10.6, 11.3, 11.9], "r²SCAN+rVV10": [0.18, 0.37, 10.5, 11.3, 11.8], "optB88-vdW": [-0.04, 0.27, 11.5, 12.1, 12.5], "RPBE": [-0.89, 0.07, 13.0, 13.1, 13.1], "bonds_at_the_saddle": "Ru–C 2.89 Å", "log10_prefactor": 14.5}, {"step": "Ru(acac)(CO)* → Ru(acac)* + CO*", "rev-vdW-DF2": [0.16, 0.18, 10.5, 10.7, 10.9], "r²SCAN+rVV10": [0.18, 0.18, 11.6, 11.6, 11.6], "optB88-vdW": [0.14, 0.27, 9.5, 9.9, 10.2], "RPBE": [0.0, 0.83, 3.6, 5.0, 6.0], "bonds_at_the_saddle": "Ru–C 2.34 Å", "log10_prefactor": 12.3}, {"step": "Ru(acac)* → Ru* + acac*", "rev-vdW-DF2": [-0.22, 0.58, 6.5, 7.4, 8.1], "r²SCAN+rVV10": [-0.29, 0.49, 7.5, 8.2, 8.8], "optB88-vdW": [-0.07, 0.67, 5.5, 6.6, 7.4], "RPBE": [0.7, 1.43, -2.6, -0.1, 1.7], "bonds_at_the_saddle": "Ru–O 2.18 Å", "log10_prefactor": 12.5}, {"step": "Hacac* → Hacac(g)", "times": "1/4", "rev-vdW-DF2": [1.78, 1.78, 0.7, 4.0, 6.2], "r²SCAN+rVV10": [2.17, 2.17, -3.4, 0.6, 3.4], "optB88-vdW": [1.73, 1.73, 1.2, 4.4, 6.6], "RPBE": [-0.16, 0.0, 13.0, 13.1, 13.1], "log10_prefactor": 19.7}, {"step": "CO* → C* + O*", "times": "3/4", "rev-vdW-DF2": [-0.25, 2.03, -8.7, -5.1, -2.5], "r²SCAN+rVV10": [-0.44, 2.07, -9.1, -5.4, -2.8], "optB88-vdW": [-0.18, 2.13, -9.8, -5.9, -3.2], "RPBE": [0.21, 2.42, -12.9, -8.5, -5.4], "bonds_at_the_saddle": "C–O 1.77 Å", "log10_prefactor": 12.8}, {"step": "CO* + C* → CCO*", "times": "1/2", "rev-vdW-DF2": [0.63, 1.01, 1.9, 3.7, 5.0], "r²SCAN+rVV10": [0.81, 1.11, 0.8, 2.9, 4.3], "optB88-vdW": [0.62, 1.05, 1.4, 3.4, 4.7], "RPBE": [0.59, 1.03, 1.7, 3.6, 4.9], "bonds_at_the_saddle": "C–C 1.76 Å", "log10_prefactor": 12.6}, {"step": "CO* + O* → CO2*", "times": "3/4", "rev-vdW-DF2": [1.39, 1.67, -4.9, -1.8, 0.4], "r²SCAN+rVV10": [1.45, 1.85, -6.7, -3.3, -0.9], "optB88-vdW": [1.46, 1.68, -5.0, -1.9, 0.3], "RPBE": [1.5, 1.68, -4.9, -1.8, 0.3], "bonds_at_the_saddle": "O–C 1.69 Å", "log10_prefactor": 12.9}, {"step": "CO2* → CO2(g)", "times": "3/4", "rev-vdW-DF2": [0.5, 0.5, 10.9, 11.8, 12.4], "r²SCAN+rVV10": [0.74, 0.74, 8.3, 9.7, 10.6], "optB88-vdW": [0.45, 0.45, 11.4, 12.2, 12.8], "RPBE": [-0.37, 0.0, 13.0, 13.1, 13.1], "log10_prefactor": 16.2}, {"step": "Si* + H* → SiH*", "times": "2", "rev-vdW-DF2": [0.24, 0.34, 9.9, 10.5, 11.0], "r²SCAN+rVV10": [0.25, 0.36, 9.6, 10.3, 10.8], "optB88-vdW": [0.18, 0.32, 10.1, 10.7, 11.1], "RPBE": [0.11, 0.3, 10.3, 10.9, 11.3], "bonds_at_the_saddle": "Si–H 2.09 Å", "log10_prefactor": 13.5}, {"step": "SiH* + H* → SiH2*", "times": "2", "rev-vdW-DF2": [0.13, 0.14, 11.5, 11.9, 12.1], "r²SCAN+rVV10": [0.11, 0.14, 11.7, 12.0, 12.2], "optB88-vdW": [0.11, 0.13, 11.7, 12.0, 12.3], "RPBE": [0.09, 0.12, 11.9, 12.2, 12.4], "bonds_at_the_saddle": "Si–H 2.31 Å", "log10_prefactor": 13.1}, {"step": "C* + H* → CH*", "times": "1/4", "rev-vdW-DF2": [-0.05, 0.79, 4.9, 6.4, 7.5], "r²SCAN+rVV10": [0.04, 0.86, 4.2, 5.8, 7.0], "optB88-vdW": [-0.11, 0.79, 5.0, 6.4, 7.5], "RPBE": [-0.12, 0.78, 5.1, 6.6, 7.6], "bonds_at_the_saddle": "C–H 1.62 Å", "log10_prefactor": 13.4}, {"step": "CH* + H* → CH2*", "times": "1/4", "rev-vdW-DF2": [0.59, 0.66, 6.1, 7.4, 8.2], "r²SCAN+rVV10": [0.65, 0.71, 5.5, 6.9, 7.8], "optB88-vdW": [0.57, 0.66, 6.1, 7.4, 8.2], "RPBE": [0.55, 0.62, 6.5, 7.7, 8.5], "bonds_at_the_saddle": "C–H 1.50 Å", "log10_prefactor": 13.1}, {"step": "CCO* + CH2* → CH2C(C)O*", "times": "1/4", "rev-vdW-DF2": [0.27, 0.81, 3.5, 5.0, 6.1], "r²SCAN+rVV10": [0.24, 0.86, 3.0, 4.6, 5.7], "optB88-vdW": [0.24, 0.86, 3.0, 4.6, 5.8], "RPBE": [0.49, 0.9, 2.6, 4.3, 5.4], "bonds_at_the_saddle": "C–C 1.91 Å", "log10_prefactor": 12.2}, {"step": "CH2C(C)O* + H* → CH2C(CH)O*", "times": "1/4", "rev-vdW-DF2": [0.27, 0.64, 6.4, 7.6, 8.5], "r²SCAN+rVV10": [0.33, 0.69, 5.9, 7.2, 8.1], "optB88-vdW": [0.23, 0.64, 6.4, 7.6, 8.5], "RPBE": [0.22, 0.63, 6.5, 7.7, 8.5], "bonds_at_the_saddle": "C–H 1.61 Å", "log10_prefactor": 13.2}, {"step": "CH2C(CH)O* + CCO* → CH2C(O)CHC(C)O*", "times": "1/4", "rev-vdW-DF2": [-0.13, 0.79, 3.9, 5.4, 6.4], "r²SCAN+rVV10": [-0.21, 0.86, 3.2, 4.8, 5.9], "optB88-vdW": [-0.12, 0.79, 3.9, 5.4, 6.4], "RPBE": [0.25, 0.9, 2.7, 4.4, 5.6], "bonds_at_the_saddle": "C–C 1.93 Å", "log10_prefactor": 12.3}, {"step": "CH2C(O)CHC(C)O* + H* → CH2C(O)CHC(CH)O*", "times": "1/4", "rev-vdW-DF2": [0.2, 0.66, 6.3, 7.5, 8.4], "r²SCAN+rVV10": [0.29, 0.7, 5.8, 7.2, 8.1], "optB88-vdW": [0.16, 0.65, 6.3, 7.6, 8.4], "RPBE": [0.2, 0.65, 6.3, 7.6, 8.4], "bonds_at_the_saddle": "C–H 1.62 Å", "log10_prefactor": 13.3}, {"step": "CH2C(O)CHC(CH)O* + H* → CH2C(O)CHC(CH2)O*", "times": "1/4", "rev-vdW-DF2": [-0.43, 0.54, 7.3, 8.4, 9.1], "r²SCAN+rVV10": [-0.42, 0.56, 7.0, 8.1, 8.9], "optB88-vdW": [-0.56, 0.53, 7.4, 8.4, 9.2], "RPBE": [-0.59, 0.53, 7.4, 8.4, 9.1], "bonds_at_the_saddle": "C–H 1.65 Å", "log10_prefactor": 13.1}, {"step": "CH2C(O)CHC(CH2)O* + H* → CH3C(O)CHC(CH2)O*", "times": "1/4", "rev-vdW-DF2": [0.6, 0.77, 5.1, 6.6, 7.6], "r²SCAN+rVV10": [0.65, 0.83, 4.5, 6.1, 7.2], "optB88-vdW": [0.53, 0.78, 5.0, 6.5, 7.5], "RPBE": [0.47, 0.74, 5.4, 6.8, 7.8], "bonds_at_the_saddle": "C–H 1.44 Å", "log10_prefactor": 13.3}, {"step": "CH3C(O)CHC(CH2)O* + H* → acac*", "times": "1/4", "rev-vdW-DF2": [0.54, 0.78, 5.0, 6.5, 7.5], "r²SCAN+rVV10": [0.72, 0.84, 4.0, 5.7, 6.9], "optB88-vdW": [0.45, 0.79, 4.8, 6.3, 7.4], "RPBE": [0.41, 0.75, 5.3, 6.7, 7.7], "bonds_at_the_saddle": "C–H 1.43 Å", "log10_prefactor": 13.3}, {"step": "acac* + SiH2* → SiH2OC(CH3)(CHC(CH3)(O))*", "times": "2", "rev-vdW-DF2": [0.01, 0.59, 7.4, 8.5, 9.2], "r²SCAN+rVV10": [0.02, 0.59, 7.5, 8.5, 9.3], "optB88-vdW": [-0.03, 0.57, 7.7, 8.7, 9.4], "RPBE": [0.1, 0.57, 7.7, 8.7, 9.4], "bonds_at_the_saddle": "O–Si 2.42 Å", "log10_prefactor": 13.7}, {"step": "SiH2OC(CH3)(CHC(CH3)(O))* + H* → SiH3OC(CH3)(CHC(CH3)(O))(g)", "times": "2", "note": "No minimum was found for SiH3OC(CH3)(CHC(CH3)(O))*, whose pieces stand for it.", "rev-vdW-DF2": [4.33, 4.33, -26.5, -18.3, -12.5], "r²SCAN+rVV10": [5.01, 5.01, -33.8, -24.3, -17.6], "optB88-vdW": [4.04, 4.04, -23.4, -15.7, -10.4], "RPBE": [1.91, 1.91, -0.7, 3.0, 5.6], "log10_prefactor": 19.8}, {"step": "Ru* → Ru(s)", "reaction_energy_eV": {"rev-vdW-DF2": -1.34, "r²SCAN+rVV10": -1.37, "optB88-vdW": -1.26, "RPBE": -1.24}}]}, {"dose": "SiH4", "sum": "2 SiH4(g) + 8 C2* → 8 CHC* + 2 Si*", "steps": [{"step": "SiH4(g) → SiH2* + 2 H*", "times": "2", "note": "No minimum was found for SiH4*, whose pieces stand for it.", "rev-vdW-DF2": [-3.37, 0.0, 5.2, 5.1, 5.1], "r²SCAN+rVV10": [-3.84, 0.0, 5.2, 5.1, 5.1], "optB88-vdW": [-3.06, 0.0, 5.2, 5.1, 5.1], "RPBE": [-2.54, 0.0, 5.2, 5.1, 5.1]}, {"step": "SiH2* → SiH* + H*", "times": "2", "rev-vdW-DF2": [-0.13, 0.01, 13.0, 13.1, 13.1], "r²SCAN+rVV10": [-0.11, 0.02, 13.0, 13.1, 13.1], "optB88-vdW": [-0.11, 0.02, 13.0, 13.1, 13.1], "RPBE": [-0.09, 0.03, 13.0, 13.1, 13.1], "bonds_at_the_saddle": "Si–H 2.31 Å", "log10_prefactor": 13.2}, {"step": "SiH* → Si* + H*", "times": "2", "rev-vdW-DF2": [-0.24, 0.1, 12.5, 12.6, 12.7], "r²SCAN+rVV10": [-0.25, 0.11, 12.4, 12.5, 12.6], "optB88-vdW": [-0.18, 0.14, 12.0, 12.2, 12.4], "RPBE": [-0.11, 0.19, 11.5, 11.8, 12.0], "bonds_at_the_saddle": "Si–H 2.09 Å", "log10_prefactor": 13.5}, {"step": "C2* + H* → CHC*", "times": "8", "rev-vdW-DF2": [-0.48, 0.82, 4.7, 6.3, 7.4], "r²SCAN+rVV10": [-0.42, 0.89, 4.1, 5.7, 6.9], "optB88-vdW": [-0.52, 0.83, 4.7, 6.3, 7.3], "RPBE": [-0.55, 0.82, 4.8, 6.3, 7.4], "bonds_at_the_saddle": "C–H 1.60 Å", "log10_prefactor": 13.5}]}]}, "competing_reactions": {"fastest_steps_of_each_reactant_and_ligand": {"Ru(acac)2(CO)2*": [{"step": "Ru(acac)2(CO)2* → Ru(CH3C(O)CHC(CH2)O)(acac)(CO)2* + H*", "rev-vdW-DF2": [-1.63, 0.04, 13.0, 13.1, 13.1], "r²SCAN+rVV10": [-1.8, 0.05, 13.0, 13.1, 13.1], "optB88-vdW": [-1.52, 0.07, 13.0, 13.0, 13.0], "RPBE": [-0.78, 0.06, 13.0, 13.0, 13.1], "bonds_at_the_saddle": "C–H 1.41 Å", "log10_prefactor": 13.4}, {"step": "Ru(acac)2(CO)2* → Ru(acac)2(CO)* + CO*", "values": "as above"}, {"step": "Ru(acac)2(CO)2* → Ru(acac)(CO)2* + acac*", "note": "Its top is the highest of several saddles.", "rev-vdW-DF2": [-1.73, 0.7, 5.7, 7.0, 8.0], "r²SCAN+rVV10": [-1.67, 0.76, 5.0, 6.5, 7.6], "optB88-vdW": [-1.52, 0.62, 6.5, 7.7, 8.6], "RPBE": [-0.88, 0.78, 4.8, 6.3, 7.4], "bonds_at_the_saddle": "Ru–O 2.09 Å", "log10_prefactor": 13.2}, {"step": "Ru(acac)2(CO)2* → Ru(acac)2(CO)2(g)", "rev-vdW-DF2": [2.88, 2.88, -10.0, -4.5, -0.7], "r²SCAN+rVV10": [3.7, 3.7, -18.8, -11.7, -6.8], "optB88-vdW": [2.76, 2.76, -8.8, -3.5, 0.2], "RPBE": [-0.52, 0.0, 13.0, 13.1, 13.1], "log10_prefactor": 20.8}], "acac*": [{"step": "acac* → CH3C(O)CHC(CH2)O* + H*", "rev-vdW-DF2": [-0.54, 0.24, 12.0, 12.2, 12.4], "r²SCAN+rVV10": [-0.72, 0.12, 13.0, 13.1, 13.1], "optB88-vdW": [-0.45, 0.34, 11.0, 11.4, 11.7], "RPBE": [-0.41, 0.34, 11.0, 11.4, 11.7], "bonds_at_the_saddle": "C–H 1.43 Å", "log10_prefactor": 14.4}], "CO*": [{"step": "CO* → CO(g)", "rev-vdW-DF2": [2.03, 2.03, -5.3, -1.7, 0.8], "r²SCAN+rVV10": [2.22, 2.22, -7.3, -3.4, -0.6], "optB88-vdW": [1.99, 1.99, -4.8, -1.3, 1.1], "RPBE": [1.65, 1.65, -1.2, 1.7, 3.7], "log10_prefactor": 16.2}, {"step": "CO* → C* + O*", "values": "as above"}]}, "the_precursor_alone": {"about": "One dose and purge of the precursor on the clean face at 400 °C, in rev-vdW-DF2's simulation.", "gases_given_off_less_taken_up_per_nm2": {"H2(g)": 13, "CO(g)": 11, "Ru(acac)2(CO)2(g)": -1.9}, "left_on_each_nm2": {"C2*": 5.2, "C*": 0.55, "CHC*": 0.12, "CH*": 0.067}, "one_of_its_routes": "Ru(acac)2(CO)2(g) → Ru(s) + 6 CO(g) + 7 H2(g) + 3 C2*", "steps": [{"step": "Ru(acac)2(CO)2(g) → Ru(acac)2(CO)2*", "values": "as above"}, {"step": "Ru(acac)2(CO)2* → Ru(CH3C(O)CHC(CH2)O)(acac)(CO)2* + H*", "values": "as above"}, {"step": "Ru(CH3C(O)CHC(CH2)O)(acac)(CO)2* → Ru(acac)(CO)2* + CH3C(O)CHC(CH2)O*", "note": "Its lowest proposed path had no saddle. Any further barrier is the height of a pose on that path over the lowest one.", "rev-vdW-DF2": [-0.63, 0.51, 7.4, 8.4, 9.0], "r²SCAN+rVV10": [-0.58, 0.58, 6.7, 7.7, 8.5], "optB88-vdW": [-0.45, 0.52, 7.3, 8.3, 8.9], "RPBE": [-0.52, 0.57, 6.7, 7.8, 8.5], "log10_prefactor": 12.8}, {"step": "Ru(acac)(CO)2* → Ru(acac)(CO)* + CO*", "values": "as above"}, {"step": "Ru(acac)(CO)* → Ru(acac)* + CO*", "values": "as above"}, {"step": "Ru(acac)* → Ru(CH3C(O)CHC(CH2)O)* + H*", "rev-vdW-DF2": [-0.72, 0.23, 10.7, 10.9, 11.0], "r²SCAN+rVV10": [-0.91, 0.08, 12.4, 12.2, 12.1], "optB88-vdW": [-0.56, 0.43, 8.6, 9.2, 9.5], "RPBE": [0.11, 1.06, 1.9, 3.6, 4.8], "bonds_at_the_saddle": "C–H 1.39 Å", "log10_prefactor": 12.9}, {"step": "Ru(CH3C(O)CHC(CH2)O)* → Ru* + CH3C(O)CHC(CH2)O*", "rev-vdW-DF2": [-0.05, 0.51, 7.1, 8.0, 8.7], "r²SCAN+rVV10": [-0.1, 0.51, 7.1, 8.0, 8.7], "optB88-vdW": [0.04, 0.51, 7.1, 8.0, 8.7], "RPBE": [0.18, 0.55, 6.7, 7.7, 8.4], "bonds_at_the_saddle": "Ru–O 2.33 Å", "log10_prefactor": 12.5}, {"step": "CH3C(O)CHC(CH2)O* → CH2C(O)CHC(CH2)O* + H*", "times": "2", "rev-vdW-DF2": [-0.6, 0.17, 11.9, 12.1, 12.2], "r²SCAN+rVV10": [-0.65, 0.18, 11.8, 12.0, 12.1], "optB88-vdW": [-0.53, 0.25, 11.0, 11.3, 11.5], "RPBE": [-0.47, 0.27, 10.9, 11.2, 11.4], "bonds_at_the_saddle": "C–H 1.44 Å", "log10_prefactor": 13.5}, {"step": "CH2C(O)CHC(CH2)O* → CH2C(O)CHC(CH)O* + H*", "times": "2", "rev-vdW-DF2": [0.43, 0.96, 4.6, 6.2, 7.2], "r²SCAN+rVV10": [0.42, 0.98, 4.4, 6.0, 7.1], "optB88-vdW": [0.56, 1.09, 3.3, 5.0, 6.3], "RPBE": [0.59, 1.13, 2.9, 4.7, 6.0], "bonds_at_the_saddle": "C–H 1.65 Å", "log10_prefactor": 14.6}, {"step": "CH2C(O)CHC(CH)O* → CH2C(O)CHC(C)O* + H*", "times": "2", "rev-vdW-DF2": [-0.2, 0.45, 9.4, 10.1, 10.6], "r²SCAN+rVV10": [-0.29, 0.41, 9.9, 10.5, 10.9], "optB88-vdW": [-0.16, 0.5, 8.9, 9.7, 10.2], "RPBE": [-0.2, 0.45, 9.4, 10.1, 10.5], "bonds_at_the_saddle": "C–H 1.62 Å", "log10_prefactor": 14.0}, {"step": "CH2C(O)CHC(C)O* → CH2C(CH)O* + CCO*", "times": "2", "rev-vdW-DF2": [0.13, 0.92, 5.1, 6.7, 7.9], "r²SCAN+rVV10": [0.21, 1.06, 3.6, 5.5, 6.9], "optB88-vdW": [0.12, 0.91, 5.2, 6.8, 8.0], "RPBE": [-0.25, 0.66, 7.9, 9.1, 9.9], "bonds_at_the_saddle": "C–C 1.93 Å", "log10_prefactor": 14.9}, {"step": "CH2C(CH)O* → CH2C(C)O* + H*", "times": "2", "rev-vdW-DF2": [-0.27, 0.37, 10.2, 10.7, 11.1], "r²SCAN+rVV10": [-0.33, 0.36, 10.3, 10.8, 11.2], "optB88-vdW": [-0.23, 0.41, 9.7, 10.3, 10.8], "RPBE": [-0.22, 0.41, 9.7, 10.3, 10.8], "bonds_at_the_saddle": "C–H 1.61 Å", "log10_prefactor": 14.0}, {"step": "CH2C(C)O* → CCO* + CH2*", "times": "2", "rev-vdW-DF2": [-0.27, 0.54, 8.8, 9.7, 10.3], "r²SCAN+rVV10": [-0.24, 0.63, 7.9, 9.0, 9.7], "optB88-vdW": [-0.24, 0.61, 8.1, 9.1, 9.8], "RPBE": [-0.49, 0.41, 10.3, 10.9, 11.3], "bonds_at_the_saddle": "C–C 1.91 Å", "log10_prefactor": 14.5}, {"step": "CCO* → CO* + C*", "times": "4", "rev-vdW-DF2": [-0.63, 0.38, 9.0, 9.6, 10.0], "r²SCAN+rVV10": [-0.81, 0.31, 9.7, 10.2, 10.6], "optB88-vdW": [-0.62, 0.43, 8.4, 9.2, 9.7], "RPBE": [-0.59, 0.44, 8.4, 9.1, 9.6], "bonds_at_the_saddle": "C–C 1.76 Å", "log10_prefactor": 13.0}, {"step": "CO* → CO(g)", "times": "6", "values": "as above"}, {"step": "CH2* → CH* + H*", "times": "2", "rev-vdW-DF2": [-0.59, 0.07, 12.9, 12.9, 13.0], "r²SCAN+rVV10": [-0.65, 0.06, 13.0, 13.0, 13.0], "optB88-vdW": [-0.57, 0.08, 12.7, 12.8, 12.8], "RPBE": [-0.55, 0.07, 12.8, 12.9, 12.9], "bonds_at_the_saddle": "C–H 1.50 Å", "log10_prefactor": 13.5}, {"step": "Ru* → Ru(s)", "values": "as above"}, {"step": "CH* + C* → CHC*", "times": "3", "rev-vdW-DF2": [0.3, 1.35, -1.4, 1.1, 2.9], "r²SCAN+rVV10": [0.41, 1.48, -2.8, 0.0, 1.9], "optB88-vdW": [0.32, 1.36, -1.5, 1.1, 2.8], "RPBE": [0.26, 1.31, -0.9, 1.5, 3.2], "bonds_at_the_saddle": "C–C 2.12 Å", "log10_prefactor": 13.0}, {"step": "CHC* → C2* + H*", "times": "3", "values": "as above"}, {"step": "C* + H* → CH*", "values": "as above"}, {"step": "2 H* → H2*, with no saddle by assumption", "times": "7", "note": "Many starts of H2* fell apart as they relaxed on the learned potential PET-MAD, so the simulation lets it split and rejoin with no saddle, beside any path that has one. DFT didn't test that.", "reaction_energy_eV": {"rev-vdW-DF2": 0.71, "r²SCAN+rVV10": 0.77, "optB88-vdW": 0.67, "RPBE": 0.66}}, {"step": "H2* → H2(g)", "times": "7", "rev-vdW-DF2": [0.52, 0.52, 9.1, 9.9, 10.5], "r²SCAN+rVV10": [0.69, 0.69, 7.3, 8.5, 9.3], "optB88-vdW": [0.44, 0.44, 9.9, 10.6, 11.1], "RPBE": [0.28, 0.28, 11.6, 12.0, 12.3], "log10_prefactor": 14.5}]}, "by_thermodynamics": {"about": "Each reactant's most favourable overall reaction by itself or with the film, whatever its rate, among the calculated solids and this network's gases, by rev-vdW-DF2's free energy at 300 °C.", "Ru(acac)2(CO)2": {"reaction": "Ru(acac)2(CO)2(g) → Ru(s) + 11/2 C(s) + 3 CO2(g) + 7/2 CH4(g)", "electronic energy, and free energy at 200, 300 and 400 °C with each gas at 1 bar, in eV": {"rev-vdW-DF2": [-3.04, -6.67, -7.35, -8.02], "r²SCAN+rVV10": [-2.85, -6.47, -7.16, -7.82], "optB88-vdW": [-2.87, -6.49, -7.18, -7.85], "RPBE": [-3.36, -6.99, -7.67, -8.34]}, "agreement": "The functionals agree on the sign at 300 °C, where they differ by up to 0.51 eV, or 7% of its mean size."}, "SiH4": {"reaction": "Ru(s) + SiH4(g) → RuSi(s) + 2 H2(g)", "electronic energy, and free energy at 200, 300 and 400 °C with each gas at 1 bar, in eV": {"rev-vdW-DF2": [-1.39, -1.91, -2.01, -2.11], "r²SCAN+rVV10": [-1.5, -2.02, -2.12, -2.22], "optB88-vdW": [-1.15, -1.67, -1.76, -1.87], "RPBE": [-1.21, -1.73, -1.83, -1.93]}, "agreement": "The functionals agree on the sign at 300 °C, where they differ by up to 0.36 eV, or 19% of its mean size."}}, "decomposition_in_the_gas": {"method": "Single points in Gaussian bases in our DFT code, on PBE0-D3(BJ) structures, for the single steps that a search with the learned potential OrbMol-v2 found likeliest. Saddles have transition-state theory's rates, and bonds that break without one a ceiling, from rejoining at every collision. The rates are for 10 Pa of the vapour in 100 Pa of N2, and are forward ones alone, so less is lost where the products rejoin. Surfaces, chains and routes of several steps aren't counted, and can be far faster. Against 5 measured rates of silanes' and aluminium alkyls' eliminations at high pressure, the rates were off by a mean factor of 18.1 in ωB97M-V, 19.8 in PBE0-D3(BJ) and 86.0 in r²SCAN-D4. As free-energy barriers, in ωB97M-V, 8 differences between them of over 0.2 eV (0.68 on average) were 29% off, and 100% had the right sign. So ωB97M-V missed our pass mark (tenfold, with differences under 50% off and 85% right in sign). No transition metal's rate was checked, nor the slowing at low pressure. These rates aren't in the simulation.", "Ru(acac)2(CO)2": {"fastest_at_400_°C": "Ru(acac)2(CO)2 → Ru(acac)2(CO) + CO", "log10 of a ceiling on the calculated channels' forward rate per second at 200, 300 and 400 °C": {"ωB97M-V": [0.8, 3.8, 5.8], "PBE0-D3(BJ)": [-1.2, 2.2, 4.5], "r²SCAN-D4": [-3.8, 0.0, 2.6], "ωB97M(2)": [-1.1, 2.2, 4.6], "CCSD(T)": [-0.4, 2.8, 5.1]}}, "SiH4": {"fastest_at_400_°C": "SiH4 → SiH2 + H2", "doubts": ["This molecule is one of the check's. At 837 °C and high pressure, ωB97M-V's rate for single molecules is 7.4 times too slow."], "log10 of the calculated channels' forward rate per second at 200, 300 and 400 °C": {"ωB97M-V": [-13.9, -9.4, -6.3], "PBE0-D3(BJ)": [-14.8, -10.2, -6.9], "r²SCAN-D4": [-15.2, -10.5, -7.2], "ωB97M(2)": [-14.9, -10.2, -7.0], "CCSD(T)": [-14.4, -9.8, -6.7]}}}}, "simulated_growth": {"about": "Simulated every 25 °C. Growth is the metal's atoms a nm² in the last cycle, and counts from 0.15. It's unlimited, as in chemical vapour deposition, if it's over 30 or if a dose of the precursor by itself still deposits over a quarter as much after 200 to 1,900 s of it, on the shared steps, which lack any traps or routes that this cycle's add. That deposit may then still be changing, by tenfold or more. What one reactant deposits otherwise is named at about that share, and etching is a net loss of the metal. Such rates assume an endless supply of gas. Self-limited growth needn't be saturated, since the cycle may clear the residues that stop a reactant by itself. A window is where growth is self-limited, the metal's share of the deposit is within 9 at.% of the film's, the precursor doesn't go on depositing with its residues, and no foreign solid is named. One is named only if it's favoured at the end of every dose (in unlimited growth, of the precursor's), among the elements and the incomplete set of compounds, nearly all binary, that were calculated. The face also has to hold over one atom a nm² of each of its foreign elements, even if only in whole ligands, so a solid may be favoured within a window too. Of several, the one that gains most for each of its atoms is named, though another may be more stable. All four functionals put every checked deposition from a halide, a carbonyl or RuO4 too far uphill, by about half of its enthalpy's mean size, so a lack of growth, or etching, may be false even where they agree.", "doubt": "The precursor's carbon has no sink in the model's main runs, so any that stays shuts the face, and limits the growth by assumption. A lack of deposition by the precursor alone, or a window's upper end, is therefore no sign that it's stable. In the other limit, if its carbon can also become graphite with no barrier, which may be too easy, the precursor alone first goes on depositing at 175 °C in rev-vdW-DF2. Only bare C atoms and chains become graphite, so any other fragments can jam the face, and delay that by over 100 K.", "rev-vdW-DF2": {"outcomes": {"50 to 125 °C": "no growth of Ru, with solid Ru2Si3 favoured", "150 to 550 °C": "no growth of Ru, with solid SiC favoured", "575 to 650 °C": "no growth of Ru, with solid Ru2Si3 favoured"}, "°C": [100, 150, 200, 250, 300, 350, 400], "Ru in a cycle": [0, 0, 0, 0, 0, 0, 0], "Ru from the precursor alone, with no sink for its carbon": [0, 0, 0, 0, 0, 0, 0], "Ru from the precursor alone, if its residues can form solids, and its carbon graphite, with no barrier": [0, 0.061, 2.5, 49, 460, 2900, 14000], "C left in broken ligands by its first dose": [12, 14, 18, 14, 12, 12, 11], "at_400_°C_where_the_cycles_give_no_growth": {"left_on_each_nm2": {"Si*": 16, "C2*": 5.5, "C*": 0.39}, "most_limiting_step": "The face is still slowly filling with C, of which the doses remove less than they bring."}}, "r²SCAN+rVV10": {"outcomes": {"50 to 150 °C": "no growth of Ru, with solid Ru2Si3 favoured", "175 to 650 °C": "no growth of Ru, with solid SiC favoured"}, "°C": [100, 150, 200, 250, 300, 350, 400], "Ru in a cycle": [0, 0, 0, 0, 0, 0, 0], "Ru from the precursor alone, with no sink for its carbon": [0, 0, 0, 0, 0, 0, 0], "Ru from the precursor alone, if its residues can form solids, and its carbon graphite, with no barrier": [0, 0.011, 0.47, 11, 160, 1400, 8300], "C left in broken ligands by its first dose": [13, 12, 16, 16, 12, 12, 12], "at_400_°C_where_the_cycles_give_no_growth": {"left_on_each_nm2": {"Si*": 17, "C2*": 5.8, "C*": 0.2}, "most_limiting_step": "The face is still slowly filling with C, of which the doses remove less than they bring."}}, "optB88-vdW": {"outcomes": {"50 °C": "no growth of Ru, with solid Ru2Si3 favoured", "75 to 650 °C": "no growth of Ru, with solid SiC favoured"}, "°C": [100, 150, 200, 250, 300, 350, 400], "Ru in a cycle": [0, 0, 0, 0, 0, 0, 0], "Ru from the precursor alone, with no sink for its carbon": [0, 0, 0, 0, 0, 0, 0], "Ru from the precursor alone, if its residues can form solids, and its carbon graphite, with no barrier": [0, 0.21, 8.0, 130, 960, 4900, 22000], "C left in broken ligands by its first dose": [12, 15, 17, 12, 12, 11, 11], "at_400_°C_where_the_cycles_give_no_growth": {"left_on_each_nm2": {"Si*": 16, "C2*": 5.5, "C*": 0.42}, "most_limiting_step": "None was found within a few cycles, but making C2H2* → C2H2(g) ten times faster both ways helps later. Over the last 20 of 200 more cycles the mean growth is 4.7e-05 with that haste, and 2.5e-05 without. No other step was followed so long."}}, "RPBE": {"outcomes": {"50 to 650 °C": "no growth of Ru, with solid Ru2Si3 favoured"}, "°C": [100, 150, 200, 250, 300, 350, 400], "Ru in a cycle": [0, 0, 0, 0, 0, 0, 0], "Ru from the precursor alone, with no sink for its carbon": [0, 0, 0, 0, 0, 0, 0], "Ru from the precursor alone, if its residues can form solids, and its carbon graphite, with no barrier": [0, 0, 0, 0, 0, 0, 0], "C left in broken ligands by its first dose": [0, 0, 0, 0, 0, 0, 0], "at_400_°C_where_the_cycles_give_no_growth": {"left_on_each_nm2": {"Si*": 16}, "most_limiting_step": "Ru(acac)2(CO)2* → Ru(CH3C(O)CHC(CH2)O)(acac)(CO)2* + H*, in the dose and purge of Ru(acac)2(CO)2. Its barrier on the bare face is 0.06 eV. Made ten times faster both ways, it raises the growth a few cycles later from 1.2e-07 to 2.2e-07, the most of 27 tried that pile up no residue. Over the last 20 of 200 more cycles the mean growth is 2.2e-07 with that haste, and 1.2e-07 without."}}, "rev-vdW-DF2, if every adsorbate crowds every other": {"50 to 175 °C": "no growth of Ru, with solid C favoured", "200 to 650 °C": "no growth of Ru, with solid Ru2Si3 favoured"}}, "one_simulated_cycle": {"about": "Cycle 100 of rev-vdW-DF2's simulation at 400 °C, on each nm². Only the largest amounts are given.", "doses": [{"dose": "Ru(acac)2(CO)2", "gases_given_off_less_taken_up": {}, "left_after_its_purge": {"Si*": 16, "C2*": 5.5, "C*": 0.39}}, {"dose": "SiH4", "gases_given_off_less_taken_up": {}, "left_after_its_purge": {"Si*": 16, "C2*": 5.5, "C*": 0.39}}]}, "simulated_window_up_to_400_°C": {"rev-vdW-DF2": "none", "r²SCAN+rVV10": "none", "optB88-vdW": "none", "RPBE": "none", "agreement": "No functional has one.", "rev-vdW-DF2, if every adsorbate crowds every other": "none"}}